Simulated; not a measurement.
{"formula": "C8H12N6NiO2S2", "space_group": "P2_1/c", "property": "refractive index and optical absorption", "method": {"name": "r²SCAN+rVV10 by independent particles, moved to HSE06's gap, without excitons, local fields, phonons or spin–orbit coupling", "program": "dft", "known_error": "We have no test on magnets, and in our tests on 54 other crystals with direct gaps over 1.2 eV, it missed the refractive index measured below the gap by 3% on average."}, "notes": ["In a magnet one shift for all transitions is crude, and those within an ion's own shell, which colour many such crystals, are missing. Local fields would lower the index and the absorption most for light polarised perpendicular to its layers. In our tests on four layered semiconductors, that index less the one within the layers was 0.2 to 0.6 too high, so a large birefringence may be half the real one, and a small one many times too small or of the wrong sign.", "The onsets share the error of HSE06's gap. In our tests on 44 magnetic insulators of 3d metals, HSE06 missed the measured gap, mostly an edge of absorption, by 0.7 eV on average, and was usually too wide.", "Coordinates of k are in the reciprocal axes of the conventional cell.", "The remaining notes are on the crystal's structure and ground state.", "Without a U, the gap in r²SCAN+rVV10 of a compound with moments on an open d shell can be several times too narrow.", "r²SCAN+rVV10 can choose the wrong magnetic order, or give one to a crystal that really has none."], "structure": {"cell": {"a": 7.964, "b": 9.779, "c": 11.494, "beta": 128.73}, "sites": [["Ni", "2a", 0, 0, 0], ["C", "4e", 0.0851, 0.2026, 0.4499], ["C", "4e", 0.136, 0.0644, 0.3176], ["C", "4e", 0.2979, 0.1036, 0.7875], ["C", "4e", 0.372, 0.7347, 0.0018], ["O", "4e", 0.3081, 0.5185, 0.5633], ["N", "4e", 0.0197, 0.2028, 0.9724], ["N", "4e", 0.125, 0.0318, 0.2154], ["N", "4e", 0.1626, 0.092, 0.4383], ["H", "4e", 0.1979, 0.195, 0.7373], ["H", "4e", 0.201, 0.7127, 0.9363], ["H", "4e", 0.239, 0.0261, 0.7018], ["H", "4e", 0.3043, 0.065, 0.8794], ["H", "4e", 0.4085, 0.7193, 0.4335], ["H", "4e", 0.4644, 0.6413, 0.0557], ["S", "4e", 0.4373, 0.6478, 0.6449]], "relaxed_in": "r²SCAN+rVV10", "starting_structure": "a calculated one from the Materials Cloud three-dimensional crystals database, as copied in the data set Massive Atomic Diversity"}, "values": {"refractive_index_at_long_wavelengths": 1.64, "electronic_permittivity": 2.71, "refractive_index_at_589_nm": 1.66, "refractive_index_at_589_nm_by_polarisation": {"nearly perpendicular to the bc plane": 1.57, "along b": 1.68, "at 10° from c": 1.73}, "birefringence_at_long_wavelengths": 0.152, "birefringence_at_589_nm": 0.162, "abbe_number": 47, "onset_of_direct_absorption_at_1_per_μm_eV": 5.52, "onset_above_band_gap_eV": 0.24, "onset_of_direct_absorption_at_10_per_μm_eV": 6.22, "direct_absorption_at_589_nm_per_μm": 0, "efficiency_of_an_ideal_solar_cell_0.5_μm_thick_by_direct_absorption_percent": 0.0}, "ground_state": {"method": "r²SCAN+rVV10", "program": "dft", "energy_above_hull_meV_per_atom": 319, "magnetic_order": "antiferromagnetic"}, "notes_on_the_results": {"notes": ["Every transition is moved up by 2.11 eV, which makes the least direct gap 5.31 eV, as in HSE06. The band gap in HSE06 is 5.27 eV, and without phonons nothing is absorbed between the two.", "The transition across r²SCAN+rVV10's least direct gap, at the zone-boundary point k = (0.5, 0, 0), is forbidden or nearly so: its Kane energy 2|p|²/m is under 0.01 eV. The first transition at that point whose mean Kane energy is 1 eV or more lies 2.16 eV higher.", "Some polarisation reaches 1 per μm at 5.47 eV, and at 5.74 eV all of them do, a spread of 0.27 eV. The first polarisation lies at 22° from a and the last at 55° from c, 85° apart. In between, the strongest absorption falls back to 1.6 per μm, at 5.62 eV.", "Up to 12 eV, the mean ε₂, smoothed by 0.1 eV, has peaks of 0.51 at 6.2 eV, 3.3 at 9.2 eV and 2.4 at 10.8 eV.", "The remaining notes are on the crystal's structure and ground state.", "The spins lie 7.5 Å or more apart and hardly couple, so they would be paramagnetic at all but the lowest temperatures."]}, "run_times": {"this_property": ["HSE06 single point with band energies (62 atoms, 8 k-points, bands at 4 k-points, spin-polarised): 58 s on 32 vCPUs (AMD EPYC).", "r²SCAN+rVV10 single point with independent-particle optics (62 atoms, 60 k-points, 287 bands, k·p interpolation between the k-points, spin-polarised): 3.7 min on 16 vCPUs (Intel Xeon).", "r²SCAN+rVV10 single point with independent-particle optics (62 atoms, 60 k-points, 1 k-point for the optics, 100 empty bands, spin-polarised): 3.0 min on 16 vCPUs (AMD EPYC).", "Together these used 2.3 vCPU-hours."]}}